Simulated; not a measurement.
{"formula": "AlN", "space_group": "P6_3mc", "property": "point defect", "of": {"defect": "Al on N's site"}, "method": {"name": "r²SCAN supercell at one k-point, searched from several starting structures in PBEsol, corrected for its size, and set against HSE06's band edges, with the energies of the states that are stable or nearly so from a larger supercell of 156 atoms", "program": "VASP 6.6.1, with our DFT code for the band edges and the permittivity, and pydefect 0.10.1 for the correction", "known_error": "This sort of defect wasn't checked systematically, but donors' levels deeper than 0.1 eV were 0.4 eV from measured ones on average, and anion vacancies' 0.6 eV; formation energies were 0.5 eV off for Schottky and Frenkel pairs, nearly all in halides, and a like calculation of neutral oxygen vacancies was 0.8 eV off; those tests had no larger supercell."}, "notes": ["Charges from +4 to −2 were calculated, in a supercell of 64 atoms whose images lie 9.6 Å apart. There, at one mean-value k-point, away from Γ, VASP relaxed 33 defect structures with PBEsol, and then, with r²SCAN, the best at each charge that the defect held. A relaxation stops, often at its first step in the second functional, once it is predicted to gain under 4 meV more in the first or 8 meV in the second, and that gain is counted. One that runs out of steps may have up to 50 meV left. The size correction (after Kumagai and Oba) uses a static permittivity of 7.7 to 9.1 by axis.", "The remaining notes are on the crystal's structure and ground state.", "The gap in r²SCAN is typically 20 to 30% too narrow, by our tests."], "caution": "Some of these results are doubtful; see the notes after them.", "values": {"host_band_gap_eV": 5.6, "stable_charges": null, "transition_levels": [{"charges": "+4/+2", "above_valence_band_eV": null, "below_conduction_band_eV": null}, {"charges": "+2/+1", "above_valence_band_eV": null, "below_conduction_band_eV": null}, {"charges": "+1/0", "above_valence_band_eV": 3.7, "below_conduction_band_eV": 1.9}, {"charges": "0/-1", "above_valence_band_eV": 4.16, "below_conduction_band_eV": 1.44}, {"charges": "-1/-2", "above_valence_band_eV": 4.8, "below_conduction_band_eV": 0.8}], "formation_energy_with_fermi_level_at_valence_band_top_eV": {"+4": -3.09, "+3": -0.29, "+2": null, "+1": 5.25, "0": 8.95, "-1": 13.11, "-2": 17.91}, "formation_energy_with_fermi_level_in_mid_gap_eV": null, "growth_for_these_energies": {"favours_the_defect": "most", "chemical_potentials_from_elements_at_0_K_eV": {"Al": 0.0, "N": -3.26}, "in_equilibrium_with": ["elemental Al"]}, "opposite_growth": {"chemical_potentials_from_elements_at_0_K_eV": {"Al": -2.23, "N": -1.03}, "in_equilibrium_with": ["N₂ gas at 1000 K and 1 bar"], "adds_to_formation_energy_eV": 4.46}, "unpaired_electrons": {"+4": 0, "+2": 0, "+1": 3, "0": 2, "-1": 1, "-2": 0}, "capture_of_a_carrier": {"charge_before": 3, "captures": "hole", "zero_phonon_line_eV": 2.8, "relaxation_energy_eV": 0.98, "mean_phonon_energy_meV": 62, "huang_rhys_factor": null, "classical_barrier_to_nonradiative_capture_eV": 0.85, "emission_peak_if_radiative_eV": 1.82, "emission_width_at_300_K_eV": 0.64}}, "structure": {"cell": {"a": 3.107, "c": 4.979}, "sites": [["Al", "2b", "1/3", "2/3", 0], ["N", "2b", "1/3", "2/3", 0.3816]], "relaxed_in": "r²SCAN", "starting_structure": "a measured one from the Crystallography Open Database"}, "ground_state": {"method": "r²SCAN", "program": "our DFT code", "energy_above_hull_meV_per_atom": 0, "magnetic_order": "none"}, "notes_on_the_results": {"notes": ["Aligned by the mean electrostatic potential, HSE06's valence-band top lies 0.67 eV below r²SCAN's, and its conduction-band bottom 0.02 eV above r²SCAN's, whose gap is 4.91 eV with the supercell's settings. Unless it is said below, a deep level stays put while those edges move, so its depth changes by that edge's shift.", "With r²SCAN, VASP also relaxed the states that are stable or nearly so in a larger supercell, of 156 atoms whose images lie 12.3 Å apart, and corrected them likewise. That changed their energies by +0.38 eV at +4, +0.47 eV at +3, +0.12 eV at +2, −0.09 eV at +1, −0.02 eV at 0, +0.14 eV at −1 and +0.20 eV at −2. The results include those changes, while the structures, the relaxation that follows a capture and any other state's energy are the first cell's. Counting from the valence-band top, the first cell alone gave (+4/+3) at 2.71 eV; (+3/+1) at 3.05 eV; (+1/0) at 3.63 eV; (0/−1) at 4.01 eV; (−1/−2) at 4.73 eV. Not all of that is settled. A still larger cell might move (0/−1) and the formation energy by up to as much again, either way.", "At a charge of −2, it has 4 Al at 2.21 to 2.27 Å, where N had 4 Al at 1.89 Å. At a charge of −1, with one unpaired electron and 76% of the atoms' spin on three Al and two N, it has 4 Al at 2.23 to 2.29 Å, where N had 4 Al at 1.89 Å. At a charge of 0, with two unpaired electrons and 31% of the atoms' spin on one Al, it has 4 Al at 2.29 to 2.37 Å, where N had 4 Al at 1.89 Å, and lies 0.3 Å off the site, and one Al atom has moved 0.8 Å away from the defect's site. At a charge of +1, with three unpaired electrons and 31% of the atoms' spin on one Al, it has 4 Al at 2.37 Å and 1 N at 2.88 Å, where N had 4 Al at 1.89 Å and 1 N at 3.07 Å, and lies 0.4 Å off the site, and one Al atom has moved 0.9 Å away from the defect's site. At a charge of +4, it has 3 N at 1.96 to 2.03 Å, where N had 4 Al at 1.89 Å, and lies 1.4 Å off the site, and one Al atom has moved 1.6 Å away from the defect's site.", "At a charge of +2 it or the atoms near it can rearrange, but the best such structure that was found misses being stable by 0.10 eV where it comes nearest: it has 2 N at 2.07 to 2.17 Å and 3 Al at 2.23 to 2.46 Å, where N had 4 Al at 1.89 Å, and lies 1.0 Å off the site, and one Al atom has moved 1.0 Å away from the defect's site.", "At a charge of +3 the defect can capture a hole from the valence-band top, which frees 2.80 eV. The atoms then move, by 4.9 amu^½ Å in mass-weighted distance, and give 0.98 eV to phonons, so the emission peaks at 1.82 eV. Of that relaxation, 0.24 eV is the correction for the cell's size, mostly for the ions' polarisation beyond it. The motion and its forces are only those within the cell. By the forces that set off that motion, the phonons' mean energy is 62 meV, and so the Huang–Rhys factor is 16. That makes the band 0.58 eV wide at half its height in the cold, and 0.64 eV at 300 K. The two states' parabolas cross 0.85 eV up, which is the classical barrier to capture without light. Any error in HSE06's gap passes into these energies. This capture is at the level (+4/+3), 2.80 eV above the valence-band top and 2.80 eV below the conduction-band bottom. That isn't among the levels above, since the state at a charge of +3 misses being stable by 0.02 eV where it comes nearest. In that state, with one unpaired electron and 65% of the atoms' spin on three Al and two N, it has 3 N at 2.00 to 2.29 Å and 1 Al at 2.39 Å, where N had 4 Al at 1.89 Å, and lies 1.3 Å off the site, and one Al atom has moved 1.8 Å away from the defect's site. Stiff modes rule the phonons' mean energy, and far softer ones the atoms' motion, so that Huang–Rhys factor can't be trusted. In our tests in GaN, this method's emission peaks were 0.15 to 0.9 eV too low.", "The closed shell at a charge of +2 came out unstable beside a stable open one, from whose structure it wasn't started. So a lower form or spin of it may have been missed, and its energy and levels aren't settled. That charge may be the lowest in mid-gap, so the energy there isn't settled.", "These numbers aren't settled, and are only for information. The charges that came out stable are +4, +1, 0, −1 and −2. With the Fermi level at the valence-band top, the formation energy came out at 2.57 eV at a charge of +2. Counted from the valence-band top, the runs put the level (+4/+1) at 2.78 eV. In mid-gap the formation energy came out at 8.05 eV.", "N₂ is taken as no richer than at 1000 K and 1 bar, and all else is at 0 K. With the Fermi level less than 0.77 eV above the valence-band top its energy is below zero, so it would form until it had pushed the Fermi level back.", "The size correction reaches 3.7 eV in the first supercell, so the energy at a charge of +4 and +3 is less sure. No charge more positive than +4 was calculated, though it may reach one, so a level may be missing, and the formation energy too high. Each charge's spin was chosen in PBEsol, at a k-point that splits degenerate levels, so a higher one may be the true one. Only the nearest neighbours are listed, so longer bonds may be left out. HSE06 often makes so wide a gap too narrow, by a few tenths of an eV or, in the widest, by over 2 eV, so levels may lie further from one edge or both than is given, and one just inside the true gap may be missed. The edges' error also passes into the formation energies of charged states, and of those with a shallow or localised carrier.", "The remaining notes are on the crystal's structure and ground state.", "Only estimates put some other structures of this formula higher, so one may still be lower. They rest partly on a stored DFT result in our DFT code's r²SCAN, and partly on structures that a learned potential relaxed, and DFT didn't."]}, "run_times": {"this_property": ["Our DFT code, r²SCAN single point (4 atoms, 320 k-points): 4 s on 4 vCPUs (AMD EPYC).", "Our DFT code, HSE06 single point (4 atoms, 144 k-points): 3 s on 16 vCPUs (AMD EPYC).", "Our DFT code, r²SCAN single point with band energies (4 atoms, 600 k-points, bands at 4 k-points): 4 s on 4 vCPUs (AMD EPYC).", "Our DFT code, r²SCAN DFPT Γ-point phonons, permittivity and Born charges with their ground state (4 atoms, 320 k-points, 320-point k-mesh for the density and further k-points of its own for the field's response): 8 s on 4 vCPUs (Intel Xeon).", "pydefect, finite-size charge corrections, 40 runs: 2 to 3 s each on 4 vCPUs, summing to 85 s.", "Its runs, timed or not, include those on the perfect crystal, and any on an element, but not those behind its hull of competing phases."]}}